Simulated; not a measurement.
{"material": "amorphous Hf₉₅Nb₅ oxide", "nominal_atomic_percent": {"Hf": 31.4, "Nb": 1.65, "O": 66.94}, "how_its_cells_were_made": "The learned potential PET-MAD-S 1.6 cooled 6 melts of about 100 atoms (starting temperature 4200 to 4500 K) at 92 to 99 K/ps, with its pressure corrected to DFT's, to 45% of their starting temperature, and then to 300 K in a few ps. VASP, in r²SCAN+rVV10 without spin, then relaxed each glass's atoms and volume at 0 K. Springs kept the hot anions from pairing. So fast a quench leaves more disorder than a real glass has, and the composition may really crystallise or unmix.", "cell": "Number 2 of 6. One cell's values scatter about the glass's.", "atoms_in_the_cell": {"Hf": 31, "Nb": 2, "O": 67}, "structure": {"method": "A learned potential's quench, last relaxed in r²SCAN+rVV10 by our DFT code.", "cubic_cell_side_angstrom": 10.807, "positions_angstrom": {"Hf": [[0.06, 9.05, 5.75], [4.95, 3.9, 4.74], [4.75, 9.87, 8.68], [6.63, 9.28, 0.81], [6.06, 4.92, 7.51], [0.22, 3.39, 6.41], [8.54, 4.39, 4.41], [0.7, 1.35, 0.3], [3.62, 7.38, 5.81], [10.42, 4.25, 1.37], [3.66, 9.6, 1.06], [5.98, 1.77, 10.24], [8.6, 0.76, 8.51], [2.22, 8.22, 8.43], [7.04, 4.71, 1.64], [7.37, 6.91, 9.58], [6.07, 9.81, 4.01], [8.43, 1.54, 1.66], [5.66, 1.29, 6.68], [9.04, 6.09, 7.0], [4.52, 6.44, 0.1], [1.41, 5.35, 8.91], [0.92, 0.4, 8.02], [7.56, 8.97, 6.96], [9.29, 3.79, 9.4], [3.35, 2.84, 8.84], [9.2, 7.67, 2.24], [10.15, 8.62, 9.84], [8.9, 0.72, 5.05], [3.28, 3.75, 1.32], [0.72, 10.01, 2.63]], "Nb": [[2.39, 1.99, 4.63], [1.7, 6.88, 2.78]], "O": [[10.11, 5.16, 5.43], [1.98, 8.66, 5.87], [5.43, 0.66, 4.84], [9.02, 3.39, 2.59], [5.39, 6.04, 9.12], [10.46, 0.06, 9.71], [9.38, 2.69, 5.29], [10.65, 8.75, 1.12], [2.2, 6.47, 7.42], [4.02, 2.41, 0.04], [9.35, 7.88, 6.21], [0.24, 4.49, 10.29], [3.85, 2.47, 5.78], [3.03, 4.71, 10.02], [6.55, 4.13, 3.59], [1.71, 1.73, 9.41], [7.75, 1.02, 6.7], [4.87, 10.66, 10.61], [7.84, 4.98, 8.53], [7.07, 7.13, 7.44], [7.48, 0.28, 0.39], [7.82, 0.89, 3.39], [1.97, 3.76, 7.66], [7.83, 2.4, 9.41], [0.01, 8.17, 3.63], [4.68, 5.49, 5.96], [7.6, 8.84, 2.59], [5.37, 3.34, 8.71], [7.83, 9.69, 5.11], [4.18, 1.14, 8.09], [1.17, 3.37, 4.56], [5.27, 10.24, 2.22], [8.53, 9.51, 8.63], [6.83, 2.76, 1.03], [10.42, 4.8, 7.87], [0.98, 7.24, 9.74], [1.92, 10.72, 0.99], [10.14, 2.25, 8.07], [10.03, 10.75, 6.76], [8.43, 8.09, 0.26], [6.47, 0.51, 8.74], [6.16, 3.23, 6.19], [4.12, 8.19, 7.58], [10.55, 10.54, 4.36], [3.59, 3.19, 3.29], [7.56, 5.23, 5.94], [1.32, 3.03, 1.42], [4.97, 4.79, 1.34], [10.28, 0.58, 1.83], [2.38, 8.62, 2.47], [9.31, 7.02, 8.9], [2.14, 0.5, 3.58], [8.69, 4.85, 0.34], [0.04, 6.04, 2.16], [2.7, 5.89, 1.52], [5.8, 9.91, 6.91], [9.78, 2.47, 0.24], [3.42, 8.32, 10.18], [4.94, 8.02, 1.29], [2.61, 10.2, 8.46], [8.32, 5.94, 2.91], [2.44, 6.33, 4.32], [0.4, 9.06, 7.98], [1.38, 1.49, 6.29], [4.93, 8.33, 4.68], [6.58, 6.35, 0.53], [6.22, 8.6, 9.67]]}}, "density": {"method": "The volume that VASP's r²SCAN+rVV10 gave after the learned potential's quench.", "known_error": "It was 4% from the measured density (root mean square) in 45 oxide glasses and dense films.", "g_per_cm3": 8.93}, "thermal_conductivity": {"method": "Calculated by the harmonic theory of Allen and Feldman, in r²SCAN+rVV10 without spin, by our plane-wave PAW DFT code. That relaxed the cell's atoms again at its volume, to 0.003 eV/Å, and found its force constants by perturbation theory, at 500 eV and Γ. They were interpolated to 4×4×4 wavevectors, with the long-ranged forces of the Born charges. A mode's diffusivity sums its couplings to the others by the heat flux, and we gave that sum's delta function a Gaussian's standard deviation of 1.1 meV, which is four spacings of the lower half of the modes. The modes have Bose–Einstein statistics, and the structure is frozen at every temperature. Anharmonicity, the long free paths of sound waves, any electrons' heat and a film's interfaces are left out.", "known_error": "It usually reads low, and it failed its check on films. For about 55 bulk oxide glasses at room temperature, it gave a median 0.8 of the measured value, and 0.65 to 1.1 for eight in ten. About a quarter of those were measured as diffusivities, which we multiplied by our own heat capacities. For 19 oxide and nitride films the median was 0.8 too, but that range was 0.5 to 1.6, and it predicted the changes between one laboratory's films no better than assuming none. In–Zn and In–Ga–Zn oxides read 0.45 to 0.75, and no oxide of Hf or Zr could be checked. Other temperatures are nearly unchecked, and the cold values can be much lower still, as Si₃N₄'s was at 100 K.", "at_300_k_w_per_m_k": 0.825, "along_x_y_and_z_at_300_k_w_per_m_k": [0.861, 0.805, 0.81], "by_temperature_w_per_m_k": {"100 K": 0.4, "150 K": 0.554, "200 K": 0.673, "250 K": 0.761, "300 K": 0.825, "400 K": 0.907, "500 K": 0.953, "600 K": 0.98}}, "dielectric_response": {"method": "Perturbation theory in r²SCAN+rVV10 by our DFT code, on a shifted 2×2×2 mesh, with the ions' part from the harmonic modes at Γ. One soft mode can dominate that part in a cell.", "known_error": "These weren't themselves checked against measurements. In 356 oxide cells both constants were a median 2% above those of a method in VASP, whose static constant erred by about 25% against measured oxides. That one was 1.6 to 1.8 times too high for five of nine films with much La or Zr, and only 0.4 to 0.6 of the four highest measured constants, those of Nb₂O₅, SrTa₂O₆, LaLuO₃ and a bismuth borate.", "electronic_dielectric_constant": 4.31, "static_dielectric_constant": 17.8, "mean_born_charges_e": {"Hf": 5.02, "Nb": 5.37, "O": -2.48}}, "run_times": ["r²SCAN+rVV10 relaxation, perturbation theory with a field and Allen–Feldman sums in our DFT code (100 atoms): 780 s on 16 vCPUs (AMD EPYC)."]}